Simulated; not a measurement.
{"material": "amorphous SiO₂/largely crystalline HfO₂ with an oxide layer of 75% Ce and 25% Ac", "family": "dipole layers between amorphous silica and largely crystalline hafnia", "design": {"dopant": "Ac", "codopant": "Ce", "share": 75}, "added_cations_1e14_per_cm2": {"Ac": 1.81, "Ce": 5.44}, "method": "Learned potentials made this structure. NEP89 quenched the two films, and PET-MAD relaxed them, and then, with every mass set to 25 u, melted the middle of the stack at 5000 K, held it at 3200 K for 4.5 ps, cooled it to 1400 K in 9 ps and then to 100 K, and relaxed it. r²SCAN in our DFT code at 500 eV (PAW, Γ point, dipole correction) then relaxed it for up to 12 steps, towards 0.12 eV/Å. Atoms tagged 0 stayed where the potentials put them, and those tagged 2 moved as one body. The undoped stacks' and crystalline oxides' values were calculated beforehand in our DFT code, with the same PAW files. A threshold shift is the vacuum step of a blank, which is the same stack with a layer of HfO₂, less this stack's.", "check_against_measurements": {"summary": "This method missed its check against measured shifts twice. At first, against the stack with no layer, only three of La, Al, Y, Mg and Sc had the right sign, where four were asked. The blank was brought in after that, and Ti, Ta, Sr and three lanthanides were tried, the last with Y standing in for them in the melt. Differences between layers were then 0.32 V off (root mean square), where 0.25 was allowed and predicting no change gives 0.44. Against the blank, ten of the 11 shifts were too negative, and two of the three measured as positive weren't reproduced. The most negative shift was about twice the largest reported for it, and for the four new elements with negative measured shifts, differences were no better than predicting none. So the check supports a large change's direction, and not its size. Most measured doses are unknown, and two values are inferred from abstracts. The other elements, and the gap, thickness and energy, are unchecked.", "properties": {"threshold shift": {"bar": "missed, with differences between layers 0.32 V off, where 0.25 was allowed and predicting no change gives 0.44, and two of three measured positive shifts not reproduced", "least_change_taken_as_resolved": "0.75 V"}}}, "limits": "There is no silicon channel, gate metal or fixed charge, and the layer was put at the interface by hand. The potentials have no explicit long-range electrostatics. PET-MAD's energies favour large dipoles more than r²SCAN's do, so it probably exaggerates differences between layers. The slab's free faces can set its gap. The melt's height is fixed by an assumed volume for each oxide, which the added thickness mostly repeats.", "zero_of_the_shifts": "The blank only adds HfO₂ to HfO₂, which should shift nothing, yet its vacuum step lies 0.26 ± 0.05 V from that of the stack with no layer, for an unknown cause. So the zero of these shifts is unsure by about that much, and those from the blank were mostly more negative than the measured ones.", "cells": 121, "threshold_shift_V": {"mean": -0.595, "standard_error": 0.069}, "added_thickness_angstrom": {"mean": 3.074, "standard_error": 0.021}, "slab_gap_r2SCAN_plus_HSE06_opening_eV": {"mean": 2.593, "standard_error": 0.044}, "energy_per_cation_from_crystalline_oxide_eV": {"mean": 0.249, "standard_error": 0.032}, "single_cells_shifts_V": [-0.81, -0.32, 0.06, -1.79, -2.37, -0.07, 0.3, -1.56, -2.17, -0.22, -0.6, -0.43, -2.9, -0.46, 0.16, -0.02, -1.72, -0.72, -0.6, 0.24, -1.38, -1.04, -1.04, -0.39, -1.64, -0.12, -0.86, -0.8, -0.2, 0.41, 0.3, -0.14, -0.52, -0.08, -0.49, -2.35, 0.07, -0.32, -0.77, -2.17, -0.17, -0.09, -0.55, -1.16, -0.42, 0.43, -0.13, -0.68, -0.13, -0.18, 0.06, -0.02, -1.01, -1.0, -1.59, 0.12, -1.44, -1.32, -0.73, -0.52, -0.43, -0.07, 0.07, -0.44, -0.27, -1.39, -0.9, -0.98, 0.29, 0.58, -0.81, -0.3, -0.45, -1.03, 0.01, -2.09, 0.49, -0.9, -1.33, -0.89, -0.57, -0.34, 0.8, -0.68, -0.9, 0.15, -1.52, 0.53, -2.13, 0.15, -1.38, -0.4, -0.31, -1.49, 0.22, 0.43, -0.57, 0.33, 0.37, -1.32, -0.65, -0.86, -1.39, -0.41, -1.26, -1.46, -0.43, 1.18, -0.7, 0.07, -2.41, -1.32, -0.63, -1.19, -0.48, -0.19, -0.65, -0.41, 0.8, 0.24, -0.25], "report": "Means over 121 cells, each ± its standard error. Learned potentials melted, quenched and relaxed them, and r²SCAN relaxed their middles further.\nLeft out: 5 because the gap was under 0.2 eV; 1 because an atom of the melt reached an outer face; 1 because the run crashed or passed its time limit.\nThreshold shift from the blank: −0.59 ± 0.07 V. Single cells scatter by 0.76 V, with quartiles of −1.03, −0.48 and −0.07 V.\nThat is a dipole of −0.22 ± 0.03 D for each added cation, counted positive where the hafnia's side is positive.\nFrom the stack with no layer, the shift would be −0.33 ± 0.07 V. The check against measurements didn't settle which zero is better.\nFormal ionic charges on the same atoms, with no electronic screening, would give −2.32 ± 0.44 V from the blank.\nIn 4 of the cells, HSE06 at fixed atoms moves the shift by −0.07 ± 0.05 V. That isn't included.\nNo measured shift was compared for Ac.\nNo measured shift was compared for Ce.\nAc: effective coordination number 6.0, with Ac–O bonds of 2.55 Å. Of its oxygens, 44% also bind Si and 51% Hf. Its depths have a standard deviation of 2.2 Å.\nCe: effective coordination number 4.9, with Ce–O bonds of 2.23 Å. Of its oxygens, 42% also bind Si and 53% Hf. Its depths have a standard deviation of 2.3 Å.\nAgainst the stack with no layer, Si–O–Si bridges change by −3.6 ± 0.2 a cell, and oxygens on just one Si by +7.3 ± 0.4. Against the blank, whose HfO₂ itself opens about two bridges, they change by −1.6 ± 0.2 and +3.2 ± 0.4.\nThickness added to the stack with no layer: +3.07 ± 0.02 Å. The melt was held 3.10 Å taller, by an assumed 42.7 Å³ for each added cation with its oxygen, so this thickness mostly repeats an input.\nGap of the whole slab: 2.59 ± 0.04 eV, against 5.09 in the blank. It is r²SCAN's mean of 1.23 eV, plus the 1.36 eV that HSE06 adds in 4 of the cells.\nIn r²SCAN the highest filled state lies 93% on O, with 44% in the two unmelted outer layers. In r²SCAN the lowest empty state lies 96% on Ce, with 0% in the two unmelted outer layers. A state's shares are as our DFT code divides it among the atoms, and another division would give other shares.\nEnergy to take in a cation from Ac₂O₃ (space group 164, relaxed in r²SCAN in VASP) and CeO₂ (space group 225, relaxed in r²SCAN in VASP): +0.25 ± 0.03 eV. It includes what the fast quench leaves in the glass.\nr²SCAN's root mean square force on the melted atoms was 0.30 eV/Å before it relaxed them. The largest force left in a cell has a median of 0.11 eV/Å, and is at most 1.76.", "run_times": ["melt and quench of 2 cells with the learned potential PET-MAD, 64 runs (167 atoms): 2,176 to 5,663 s each on 4 vCPUs (AMD EPYC, Intel Xeon).", "r²SCAN relaxation in our DFT code, 126 runs (167 atoms): 623 to 8,731 s each on 16 vCPUs (AMD EPYC, Intel Xeon).", "HSE06 single point in our DFT code, 4 runs (167 atoms): 1,169 to 1,828 s each on 16 vCPUs (AMD EPYC, Intel Xeon).", "r²SCAN relaxation in our DFT code, with no result as it passed its time limit: 21,604 s on 16 vCPUs (Intel Xeon)."]}